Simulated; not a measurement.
{"formula": "ScIr5Al4", "space_group": "P4/mmm", "property": "orbital make-up of the electronic states", "method": {"name": "r²SCAN, with Löwdin's projections of the states", "program": "our DFT code", "known_error": "In our tests on 61 crystals, our DFT code and VASP agreed within 0.05 eV on a centre and 1 point on a share nine times in ten, but another choice of orbitals often changes a share by 10 to 60% of itself, and typically moves a centre by 0.1 eV, or by 0.3 for an early metal's d and 0.7 for a metal's p."}, "notes": ["Our DFT code projects the states on free atoms' orbitals, made orthogonal by Löwdin's method, and our own script averages over energy, so counts and shares are approximate.", "A shell's centre is the mean energy of the middle 80% of its filled states, over all its element's atoms, and its marks are the means around their 10% and 90% points. Its count includes its share of the bonds, so a formally empty shell has one too.", "Energies are from the Fermi level, and states are counted down to −12 eV, or −17 for Sc 3d and Al 3p. A shell may have gaps between its marks, so its centre is a mean and needn't be a level. Weight in a distant band can pull a mark far out, and the centre too.", "Densities of states are of both spins, and are converged to about 5%, except beside narrow peaks and in dips. Those at the Fermi level are averaged over about 0.1 eV, so beside a steep edge they take in its tail.", "The rest of the states lies in shells that aren't named, such as most elements' outer s, or in no orbital, as between the atoms. Most metals' empty p shells aren't projected on, so their neighbours' counts and shares take in part of that weight.", "The d shell of Sc is wide enough to take in part of the neighbours' states, so its weight in the filled states and at the Fermi level can be too high.", "These states are calculated without spin–orbit coupling, which would split Ir 5d."], "structure": {"cell": {"a": 2.981, "c": 15.838}, "sites": [["Sc", "1a", 0, 0, 0], ["Ir", "1d", 0.5, 0.5, 0.5], ["Ir", "2h", 0.5, 0.5, 0.1196], ["Ir", "2h", 0.5, 0.5, 0.3111], ["Al", "2g", 0, 0, 0.2099], ["Al", "2g", 0, 0, 0.4039]], "relaxed_in": "r²SCAN", "starting_structure": "a calculated one from the Alexandria database"}, "values": {"filled_shells": {"Sc 3d": {"electrons_per_atom": 1.8, "centre_eV": -2.38, "lower_mark_eV": -4.7, "upper_mark_eV": -0.4}, "Ir 5d": {"electrons_per_atom": 8.2, "centre_eV": -3.34, "lower_mark_eV": -6.0, "upper_mark_eV": -1.4}, "Al 3p": {"electrons_per_atom": 2.2, "centre_eV": -5.01, "lower_mark_eV": -8.8, "upper_mark_eV": -1.5}}, "states_at_the_fermi_level_per_eV_per_atom": 0.3, "mean_states_per_eV_per_atom_in_ranges_from_the_fermi_level": {"−1.5 to 0 eV": 0.43, "−0.3 to 0 eV": 0.35, "0 to 0.3 eV": 0.22, "0 to 1.5 eV": 0.29}, "shares_at_the_fermi_level_percent": {"Ir 5d": 54, "Sc 3d": 15, "Al 3p": 13, "the rest": 18}, "states_at_the_fermi_level_per_eV_per_atom_of_its_element": {"Sc 3d": 0.46, "Ir 5d": 0.33, "Al 3p": 0.097}}, "ground_state": {"method": "r²SCAN", "program": "our DFT code", "energy_above_hull_meV_per_atom": 12, "magnetic_order": "none"}, "notes_on_the_results": {"notes": ["Within 1.5 eV of the Fermi level the density of states, per eV and atom and averaged over about 0.1 eV, is highest (0.92) at −1.45 eV. Within 1.5 eV of the Fermi level it is lowest (0.14) at +0.50 eV."]}, "run_times": {"this_property": ["Our DFT code, r²SCAN single point with density of states (10 atoms, 432 k-points, 2,420-point k-mesh for the density of states): 13 s on 16 vCPUs (AMD EPYC)."]}}